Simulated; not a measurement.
{"formula": "CuNiTe4", "space_group": "C2/m", "property": "plasma frequency and Fermi velocity", "method": {"name": "r²SCAN", "program": "The DFT code and BoltzTraP2 26.3.1", "known_error": "In our tests on 28 metals, its plasma frequencies missed the measured ones by 13% in the median and were mostly too high, most of all in the magnets Fe and FeSn, at 1.7 and 2.6 times the measured."}, "notes": ["BoltzTraP2 interpolated the bands from 1180 irreducible k-points. The sums over the Fermi surface are at 300 K, without spin–orbit coupling. The plasma frequency is Drude's, unscreened. All electrons are taken to have one mean free path λ, which isn't calculated. Correlations that make electrons heavier are left out."], "values": {"plasma_frequency_eV": 4.73, "rms_fermi_velocity_1e5_m_per_s": 6.85, "resistivity_times_mean_free_path_1e-16_ohm_m2": 15.9, "lowest_plasma_frequency_eV": 3.69, "highest_plasma_frequency_eV": 5.31, "resistivity_times_mean_free_path_along_best_axis_1e-16_ohm_m2": 12.8, "resistivity_times_mean_free_path_along_worst_axis_1e-16_ohm_m2": 24.3}, "structure": {"cell": {"a": 12.374, "b": 3.94, "c": 6.868, "beta": 121.95}, "sites": [["Cu", "2a", 0, 0, 0], ["Ni", "2d", 0, 0.5, 0.5], ["Te", "4i", 0.1188, 0, 0.441], ["Te", "4i", 0.362, 0, 0.0587]], "relaxed_in": "r²SCAN", "starting_structure": "a calculated one from the Alexandria database"}, "ground_state": {"method": "r²SCAN", "program": "dft", "energy_above_hull_meV_per_atom": 38, "magnetic_order": "none"}, "notes_on_the_results": {"notes": ["The plasma frequency is 5.31 eV along b, 5.03 at 2° from a and 3.69 at 2° from the normal to the ab plane, with a root mean square of 4.73. On their own k-mesh, these sums have 0.43 states per eV and atom at the Fermi level.", "The resistivity times λ is 12.8 × 10⁻¹⁶ Ω m² along b, 14.3 at 3° from a and 24.3 at 3° from the normal to the ab plane, with a harmonic mean of 15.9."]}, "run_times": {"this_property": ["r²SCAN single point with band energies (6 atoms, 300 k-points, bands at 152 k-points): 26 s on 4 vCPUs (AMD EPYC).", "r²SCAN single point with band energies, 4 runs (6 atoms, 300 k-points): from 11 s (bands at 432 k-points) to 21 s (bands at 1,180 k-points) on 16 vCPUs (AMD EPYC), summing to 63 s.", "BoltzTraP2, band interpolation and Boltzmann transport, 3 runs (6 atoms, 5 bands): from 9 s (152 irreducible k-points) to 11 s (1,180 irreducible k-points) on 4 vCPUs (AMD EPYC), summing to 29 s.", "Together these used 20 vCPU-minutes."]}}